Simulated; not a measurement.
{"formula": "TaMn4Rh", "space_group": "F-43m", "property": "a calculation that gave no result", "of": {"calculation": "magnetocrystalline anisotropy", "settings": {"functional": "r2SCAN", "self-consistent": false}}, "method": {"name": "magnetocrystalline anisotropy, for the crystal as relaxed in r²SCAN", "program": "dft"}, "notes": ["The remaining notes are on the crystal's structure and ground state.", "r²SCAN can give a metal moments that are too large, or that the real one lacks, and can choose the wrong order."], "caution": "The crystal's structure or ground state is in some doubt; see the notes after the results.", "structure": {"cell": {"a": 6.915}, "sites": [["Ta", "4a", 0, 0, 0], ["Mn", "16e", 0.6235, 0.6235, 0.6235], ["Rh", "4c", 0.25, 0.25, 0.25]], "relaxed_in": "r²SCAN", "starting_structure": "a calculated one from the Alexandria database"}, "ground_state": {"method": "r²SCAN", "program": "dft", "energy_above_hull_meV_per_atom": 208, "magnetic_order": "antiferromagnetic"}, "notes_on_the_results": {"notes": ["The anisotropy is not settled, since the spins' response to spin–orbit coupling comes out unstable. An unstable response may be the method's fault, or the calculated collinear order may be no minimum.", "The remaining notes are on the crystal's structure and ground state.", "In its magnetic order, a distortion strains the crystal by up to 1.4% and shifts atoms by up to 0.05 Å, which is averaged out in the structure that is given."]}, "run_times": {"this_calculation": ["r²SCAN single point with force-theorem magnetic anisotropy, stopped by an error, 3 runs (12 atoms, 256 k-points, spin-polarised): 80 s to 1.8 min each on 16 vCPUs (Intel Xeon), summing to 4.9 min."]}}